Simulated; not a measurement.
{"formula": "LaAl3Si", "space_group": "I4mm", "property": "relaxed structure and formation energy", "method": {"name": "r²SCAN", "program": "dft", "known_error": "On alloys and other crystals with few anions or none in our tests, it missed measured formation enthalpies by 0.05 eV per atom and volumes by 1.5% on average. Its competing phases and elements may have used any of our builds. Put on one zero, their energies agreed within 0.13 meV per atom in nine of ten, but about one magnetic run in fifty ended in another state."}, "notes": ["A learned potential took the relaxation's first steps, and DFT finished it. No distortion of lower symmetry was looked for, except any that an order of spins or orbitals brings, so the crystal may be unstable against one.", "The hull is built from a list of measured and predicted phases of these elements, in the same method. Most of those were relaxed by a learned potential and then loosely by DFT, which in a few left the potential's cell as it was.", "The states at the Fermi level are averaged over about 0.1 eV.", "A label such as Al1 counts that element's sites, in the structure's order.", "The formation energy is relative to double hcp La, fcc Al and diamond Si.", "Our list of phases has no other structure of this formula, so none was compared."], "structure": {"cell": {"a": 4.257, "c": 11.131}, "sites": [["La", "2a", 0, 0, 0], ["Al", "2a", 0, 0, 0.381], ["Al", "4b", 0, 0.5, 0.2448], ["Si", "2a", 0, 0, 0.61]], "relaxed_in": "r²SCAN", "before_relaxation": {"source": "a calculated one from the Alexandria database", "space_group": "I4mm", "cell": {"a": 4.252, "c": 11.211}, "sites": [["La", "2a", 0, 0, 0], ["Al", "2a", 0, 0, 0.3817], ["Al", "4b", 0, 0.5, 0.2441], ["Si", "2a", 0, 0, 0.6068]]}}, "values": {"formation_energy_eV_per_atom": -0.396, "energy_above_hull_meV_per_atom": 51, "cohesive_energy_eV_per_atom": 4.27, "band_gap_eV": 0.0, "states_at_fermi_level_per_eV_per_atom": 0.39, "unenhanced_sommerfeld_coefficient_mJ_per_K2_per_mol_of_atoms": 0.93, "density_g_per_cm3": 4.08, "volume_Å3_per_atom": 20.18, "magnetic_order": "none", "dimensions_of_bonding": 3, "is_polar": true, "nearest_neighbours_Å": {"Al–Si": 2.55, "La–Si": 3.25}, "neighbours": {"La": "4 Si at 3.25 Å and 12 Al (4 at 3.29, 4 at 3.46 and 4 at 3.55 Å)", "Al1": "1 Si at 2.55 Å, 4 Al at 2.61 Å and 4 La at 3.29 Å", "Al2": "2 Si at 2.60 Å, 6 Al (2 at 2.61 and 4 at 3.01 Å) and 4 La (2 at 3.46 and 2 at 3.55 Å)", "Si": "5 Al (1 at 2.55 and 4 at 2.60 Å) and 4 La at 3.25 Å"}, "lowest_mixture_of_other_formulas": [{"formula": "LaAlSi", "space_group": "I4_1md", "share_of_atoms": 0.6, "formation_energy_eV_per_atom": -0.745, "structure_is_from": "the Materials Project"}, {"formula": "Al", "share_of_atoms": 0.4}], "energy_above_that_mixture_meV_per_atom": 51}, "notes_on_the_results": {"notes": ["The relaxed crystal is itself among the listed phases, one from Alexandria.", "No lower state came from starting with parallel or opposed spins."]}, "run_times": {"relaxation_and_ground_state": ["The learned potential PET-MAD, first guess at the structure, which DFT may not use (5 atoms): 11 s on 4 vCPUs (AMD EPYC).", "r²SCAN single point, 9 runs: from 5 s (5 atoms, 392 k-points, light settings) to 20 s (10 atoms, 200 k-points, spin-polarised, light settings) on 4 vCPUs, summing to 84 s.", "r²SCAN single point (10 atoms, 256 k-points, spin-polarised, light settings): 11 s on 16 vCPUs (Intel Xeon).", "r²SCAN relaxation, 2 runs (5 atoms): 8 s (400 k-points, 6 steps) and 14 s (864 k-points, 4 steps) on 4 vCPUs.", "r²SCAN single point with band energies (5 atoms, 512 k-points, bands at 187 k-points): 12 s on 4 vCPUs (Intel Xeon).", "Together these used 12 vCPU-minutes."]}}